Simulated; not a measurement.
{"formula": "Ga2SbP", "space_group": "I-42d", "property": "Seebeck coefficient against doping and temperature", "of": {"carriers": "electrons"}, "method": {"name": "Boltzmann equation at a constant relaxation time, on r²SCAN's bands with spin–orbit coupling", "program": "The DFT code and BoltzTraP2 26.3.1"}, "notes": ["BoltzTraP2 interpolated the bands from 457 k-points that symmetry leaves distinct, and misses further points near the edges by about 2 meV.", "Each mass is that of one parabolic band with as many electrons and the same conductivity or Seebeck coefficient.", "The values without an axis are for grains of all orientations side by side.", "While one sign of carrier conducts, the coefficient depends on how the relaxation time changes with energy, and not on its length. The second set of values has scattering in proportion to the density of states, which in doped crystals missed measurements by more, nearly always falling short, and sometimes had the wrong sign.", "Doping only moves the Fermi level in the static crystal's bands, which is crude at 10²¹ per cm³. Phonon drag and polarons are left out, and whether the crystal can be so doped or so heated isn't calculated.", "The remaining notes are on the crystal's structure and ground state.", "The gap in r²SCAN is typically 20 to 30% too narrow, by our tests.", "With spin–orbit coupling a gap in r²SCAN is usually too narrow, so it needn't be nearer the real one than the gap without."], "caution": "Some of these results are doubtful; see the notes after them.", "values": {"net_doping_per_cm3": [1e+18, 1e+19, 1e+20, 1e+21], "seebeck_coefficient_microvolt_per_K": {"300 K": [-469, -276, -117, -43], "600 K": [-581, -385, -204, -85], "900 K": [-650, -456, -267, -120]}, "seebeck_coefficient_with_scattering_by_density_of_states_microvolt_per_K": {"300 K": [-396, -206, -60, -14], "600 K": [-496, -300, -122, -30], "900 K": [-555, -363, -176, -51]}, "seebeck_coefficient_by_axis_microvolt_per_K": {"a": {"300 K": [-471, -278, -120, -43], "600 K": [-584, -388, -206, -84], "900 K": [-652, -458, -269, -120]}, "c": {"300 K": [-464, -270, -110, -45], "600 K": [-574, -378, -198, -86], "900 K": [-645, -452, -264, -121]}}, "conductivity_over_relaxation_time_1e18_per_ohm_m_s": {"300 K": [0.15, 1.5, 14, 100], "600 K": [0.14, 1.4, 13, 97], "900 K": [0.12, 1.2, 12, 93]}, "conductivity_over_relaxation_time_by_axis_1e18_per_ohm_m_s": {"a": {"300 K": [0.16, 1.6, 15, 110], "600 K": [0.14, 1.4, 14, 100], "900 K": [0.13, 1.3, 12, 100]}, "c": {"300 K": [0.15, 1.5, 13, 85], "600 K": [0.12, 1.2, 11, 83], "900 K": [0.11, 1.1, 10, 80]}}, "undoped_seebeck_coefficient_microvolt_per_K": {"600 K": -443, "900 K": -318}, "undoped_seebeck_coefficient_with_scattering_by_density_of_states_microvolt_per_K": {"600 K": -26, "900 K": -59}, "undoped_seebeck_coefficient_by_axis_microvolt_per_K": {"a": {"600 K": -492, "900 K": -354}, "c": {"600 K": -342, "900 K": -239}}, "undoped_conductivity_over_relaxation_time_1e18_per_ohm_m_s": {"600 K": 0.00013, "900 K": 0.011}, "undoped_conductivity_over_relaxation_time_by_axis_1e18_per_ohm_m_s": {"a": {"600 K": 0.00014, "900 K": 0.011}, "c": {"600 K": 0.00013, "900 K": 0.01}}, "undoped_carriers_of_each_sign_per_cm3": {"600 K": 670000000000000.0, "900 K": 6.1e+16}, "fermi_level_above_the_conduction_band_bottom_eV": {"300 K": [-0.07, 0.0, 0.09, 0.3], "600 K": [-0.21, -0.09, 0.05, 0.28], "900 K": [-0.38, -0.2, 0.0, 0.26]}, "conductivity_mass_in_electron_masses": {"300 K": [0.18, 0.18, 0.2, 0.28], "600 K": [0.21, 0.21, 0.22, 0.29], "900 K": [0.24, 0.24, 0.24, 0.3]}, "seebeck_mass_in_electron_masses": {"300 K": [0.83, 0.84, 0.94, 1.5], "600 K": [0.99, 1.0, 1.1, 1.5], "900 K": [1.2, 1.2, 1.2, 1.5]}, "highest_power_factor_over_relaxation_time_1e10_W_per_m_K2_s": {"300 K": 20, "600 K": 70, "900 K": 130}, "doping_at_that_power_factor_per_cm3": {"300 K": 1e+20, "600 K": 9e+20, "900 K": 1e+21}, "seebeck_coefficient_at_that_power_factor_microvolt_per_K": {"300 K": -109, "600 K": -89, "900 K": -120}, "with_a_coefficient_of_at_least_100_microvolt_per_K": {"highest_power_factor_over_relaxation_time_1e10_W_per_m_K2_s": {"600 K": 70}, "doping_at_that_power_factor_per_cm3": {"600 K": 7e+20}, "seebeck_coefficient_at_that_power_factor_microvolt_per_K": {"600 K": -101}}, "gap_of_these_bands_eV": 1.13}, "structure": {"cell": {"a": 5.795, "c": 11.494}, "sites": [["Ga", "8d", 0.2872, 0.25, 0.125], ["Sb", "4a", 0, 0, 0], ["P", "4b", 0, 0, 0.5]], "relaxed_in": "r²SCAN", "starting_structure": "a calculated one from the Alexandria database"}, "ground_state": {"method": "r²SCAN", "program": "dft", "energy_above_hull_meV_per_atom": 37, "magnetic_order": "none"}, "notes_on_the_results": {"notes": ["The bands have a gap of 1.13 eV, against a gap of 1.23 eV without spin–orbit coupling.", "Within 0.3 eV of their bottom, the conduction bands have minima at the zone-boundary point k = (0.5, 0.5, 0) (2 valleys, shared by 2 bands), at Γ (one valley, 0.01 eV higher), at a point near k = (0, 0, 0.39) (2 valleys, 0.07 eV higher), at a point near k = (0.17, 0, 1) (4 valleys, 0.20 eV higher) and further off at other points. Here k is in the reciprocal axes of the conventional cell. Valleys with a barrier of under 15 meV between them count as one.", "The undoped values hang on the gap, and the coefficient above all on the assumption that electrons and holes have the same relaxation time. At 600 and 900 K they hold only for a perfect crystal, since a real one's defects can outnumber so few carriers. At 600 K the coefficient can be tens of μV/K off, since the sums count no state over 18 kT from the Fermi level. At 300 K the gap is too wide for the sums to give them.", "The highest power factor is sought among the dopings of 10¹⁷ to 10²¹ per cm³ that give the coefficient the carriers' own sign, and leave the Fermi level within 0.5 eV of the gap. At 900 K it is still rising at one of those limits. At 600 K its coefficient is under 100 μV/K in size, so the carriers' own conduction of heat would leave a poor thermoelectric."], "on_the_method": {"known_error": "In our only tests with gaps over 1 eV in r²SCAN, on three oxides and TiCoSb, whose gaps reach 2.2 eV, it fell short of all 14 measured coefficients, typically by a third."}}, "run_times": {"this_property": ["r²SCAN+SOC single point with band energies, 4 runs (8 atoms, 75 k-points): from 16 s (bands at 27 k-points) to 53 s (bands at 206 k-points) on 16 vCPUs (AMD EPYC), summing to 2.4 min.", "BoltzTraP2, band interpolation and Boltzmann transport (8 atoms, 18 bands, 457 irreducible k-points): 18 s on 4 vCPUs (AMD EPYC).", "BoltzTraP2, band interpolation and search for valleys (8 atoms, 18 bands, 457 irreducible k-points): 18 s on 4 vCPUs (AMD EPYC).", "Together these used 40 vCPU-minutes."]}}